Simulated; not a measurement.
{"material": "amorphous Sc₀.₅Ti₀.₅O₁.₀₇N₀.₄₆ on In₂AsP", "family": "amorphous insulators on silicon, germanium and other cubic channels", "design": {"channel": "In2AsP", "host": "Ti", "guest": "Sc", "share": 0.5, "nitrogen": 0.3}, "what": "one cell of amorphous Sc₀.₅Ti₀.₅O₁.₀₇N₀.₄₆", "formula": "Sc21Ti21N19O45", "method": "Quenched from the melt with the learned potential PET-MAD, which also gave the vibrations, and relaxed with its cell in r²SCAN (our DFT code). The gap with vibrations is from one snapshot, so its difference from the gap at rest is noisy. A gap is at Γ. It passes over one filled level for every 20 anions, and up to as many empty ones that are spread over fewer than ten atoms. The optical permittivity is from r²SCAN in VASP.", "check_against_measurements": {"summary": "This method failed its check, against internal photoemission from one group on 12 channels and photoemission from seven groups on silicon. Between channels, a change in the insulator's conduction edge over the channel's valence edge was 0.68 eV off (root mean square), where 0.5 was allowed and predicting no change gives 0.70. A change of insulator was 0.69 eV off for electrons, against 0.64, and 0.87 for holes, against 0.92. Without silica, both were about twice as far off as predicting no change. Against internal photoemission, the conduction edges of insulators other than silica lay 0.5 eV too low on silicon, on average, and 0.5 eV too high on germanium. Barriers for holes were 0.7 eV too high on average, and Al₂O₃'s and HfO₂'s on silicon 0.9 to 2.3 eV too high. Nine of the alloy channels weren't compared, SiGe among them. The channel's gap, which the barrier for electrons subtracts, is unchecked, as are the density, the permittivity and the bonds.", "properties": {}}, "caveats": ["By our own rule, a cell is partly crystallised if its cations' strongest Bragg peak is over half a perfect crystal's. Glassy ones have 0.15 to 0.4 of it, and some lie between.", "The hybrid's gaps of these glasses can miss those of real films by about 2 eV either way. Silica's is 9.9 eV against a measured 8.9 (Afanas'ev and Stesmans, 2000)."], "quench_ps": 14.4, "partly_crystallised": false, "density_g_cm3": 3.868, "optical_permittivity_zz": 5.795, "gap_ev": {"r2scan": 2.566, "hse06": 3.502, "dielectric_dependent_pbe0": 3.621, "dielectric_dependent_pbe0_with_vibrations": 3.687}, "cations": {"Sc": {"anions_around": 6.143, "median_bond_angstrom": 2.136}, "Ti": {"anions_around": 5.571, "median_bond_angstrom": 1.979}}, "largest_force_left_ev_angstrom": 0.034, "structure_from_learned_potential": {"lattice_angstrom": [[10.802, 0.0, 0.0], [0.0, 10.802, 0.0], [0.0, 0.0, 10.802]], "sites_fractional": [["O", 0.2346, 0.8138, 0.3754], ["O", 0.5608, 0.0865, 0.0313], ["O", 0.5314, 0.3206, 0.7293], ["O", 0.2072, 0.3928, 0.7595], ["N", 0.8236, 0.7353, 0.3292], ["N", 0.0415, 0.0176, 0.9915], ["Ti", 0.7197, 0.0654, 0.3941], ["Ti", 0.7138, 0.9308, 0.7015], ["Ti", 0.6581, 0.41, 0.8033], ["O", 0.1708, 0.5774, 0.9371], ["Sc", 0.015, 0.4107, 0.7566], ["O", 0.1615, 0.7853, 0.7385], ["N", 0.2799, 0.3497, 0.3539], ["Ti", 0.7278, 0.1968, 0.0345], ["Ti", 0.0377, 0.1838, 0.9451], ["O", 0.9548, 0.7536, 0.9056], ["Sc", 0.4728, 0.051, 0.2023], ["Ti", 0.4943, 0.428, 0.5942], ["O", 0.3276, 0.9105, 0.8866], ["O", 0.3847, 0.6508, 0.0749], ["Sc", 0.2231, 0.4143, 0.5512], ["Sc", 0.2954, 0.9109, 0.6984], ["Sc", 0.1948, 0.9867, 0.4003], ["O", 0.0294, 0.185, 0.7548], ["N", 0.1377, 0.5696, 0.4596], ["N", 0.0097, 0.2071, 0.1344], ["Sc", 0.7404, 0.5469, 0.0921], ["O", 0.1372, 0.0098, 0.2242], ["O", 0.9248, 0.5583, 0.0817], ["N", 0.7817, 0.3405, 0.1308], ["Sc", 0.3003, 0.7134, 0.9266], ["O", 0.1768, 0.796, 0.044], ["O", 0.3655, 0.2728, 0.578], ["O", 0.5782, 0.7288, 0.4834], ["Ti", 0.6489, 0.3442, 0.2771], ["N", 0.7393, 0.9345, 0.5231], ["Sc", 0.6731, 0.6123, 0.3828], ["N", 0.933, 0.7215, 0.5537], ["O", 0.1766, 0.4002, 0.1332], ["Sc", 0.5105, 0.6925, 0.6543], ["N", 0.5146, 0.2573, 0.2285], ["O", 0.5673, 0.1094, 0.4789], ["O", 0.8739, 0.9831, 0.3173], ["Ti", 0.4151, 0.2548, 0.3935], ["Sc", 0.4389, 0.2328, 0.988], ["Sc", 0.5313, 0.1426, 0.6603], ["Sc", 0.5297, 0.908, 0.4835], ["N", 0.8122, 0.3701, 0.7315], ["O", 0.0336, 0.9592, 0.5125], ["N", 0.3725, 0.551, 0.5877], ["Ti", 0.8874, 0.8676, 0.4642], ["O", 0.0979, 0.1674, 0.414], ["Sc", 0.2797, 0.7504, 0.203], ["Ti", 0.9598, 0.3835, 0.1352], ["O", 0.2165, 0.0647, 0.6284], ["O", 0.6862, 0.8988, 0.8936], ["O", 0.6852, 0.5513, 0.9157], ["O", 0.9657, 0.5849, 0.7411], ["N", 0.6118, 0.5159, 0.229], ["O", 0.1031, 0.6496, 0.2154], ["O", 0.05, 0.3418, 0.5761], ["O", 0.8517, 0.1775, 0.9162], ["Ti", 0.168, 0.5014, 0.2931], ["Sc", 0.2563, 0.211, 0.7462], ["O", 0.6212, 0.2996, 0.9464], ["O", 0.2095, 0.2161, 0.9274], ["O", 0.7647, 0.2334, 0.3589], ["O", 0.8802, 0.1627, 0.5606], ["Ti", 0.7648, 0.8578, 0.2099], ["O", 0.9331, 0.8388, 0.1233], ["Sc", 0.4265, 0.4993, 0.1689], ["Ti", 0.2885, 0.6646, 0.4634], ["N", 0.6986, 0.1028, 0.7382], ["Ti", 0.6518, 0.7244, 0.8981], ["O", 0.3733, 0.9066, 0.1504], ["O", 0.3214, 0.1441, 0.1138], ["O", 0.3669, 0.806, 0.5659], ["Ti", 0.0226, 0.7053, 0.0652], ["Ti", 0.9978, 0.7606, 0.7331], ["O", 0.4151, 0.1321, 0.8194], ["N", 0.5254, 0.9382, 0.6827], ["Sc", 0.5082, 0.9719, 0.8829], ["N", 0.6163, 0.526, 0.6694], ["Ti", 0.9758, 0.0397, 0.1605], ["O", 0.8961, 0.9146, 0.7451], ["O", 0.8004, 0.0296, 0.096], ["O", 0.7097, 0.7346, 0.7316], ["O", 0.352, 0.0892, 0.3617], ["O", 0.024, 0.371, 0.9451], ["Sc", 0.8043, 0.5806, 0.6459], ["Sc", 0.8787, 0.9241, 0.9401], ["Ti", 0.8395, 0.197, 0.7324], ["Sc", 0.9078, 0.3336, 0.4444], ["O", 0.7027, 0.7428, 0.0764], ["Sc", 0.187, 0.2184, 0.2342], ["N", 0.8216, 0.5103, 0.4647], ["Ti", 0.9515, 0.6147, 0.41], ["O", 0.3774, 0.4079, 0.9953], ["N", 0.6294, 0.9524, 0.2909], ["O", 0.5536, 0.3769, 0.4399], ["Ti", 0.2069, 0.4183, 0.9592], ["Sc", 0.2343, 0.9838, 0.0446], ["O", 0.4905, 0.73, 0.8523], ["Ti", 0.0474, 0.1261, 0.5671], ["N", 0.9973, 0.4263, 0.3017], ["N", 0.3335, 0.5951, 0.3111]]}, "structure_after_r2scan": {"lattice_angstrom": [[10.616, 0.073, 0.116], [0.073, 10.834, -0.145], [0.116, -0.145, 10.959]], "sites_fractional": [["O", 0.252, 0.8216, 0.3748], ["O", 0.5571, 0.0882, 0.0232], ["O", 0.5232, 0.3207, 0.7293], ["O", 0.2063, 0.399, 0.7646], ["N", 0.8224, 0.7241, 0.3292], ["N", 0.0419, 0.0193, 0.992], ["Ti", 0.7186, 0.062, 0.3922], ["Ti", 0.7166, 0.9254, 0.6996], ["Ti", 0.65, 0.4096, 0.8059], ["O", 0.1638, 0.5831, 0.947], ["Sc", 0.0111, 0.411, 0.7621], ["O", 0.1614, 0.7846, 0.7383], ["N", 0.2803, 0.3554, 0.3516], ["Ti", 0.7243, 0.1978, 0.0322], ["Ti", 0.0399, 0.1846, 0.9477], ["O", 0.9546, 0.7517, 0.9071], ["Sc", 0.477, 0.0507, 0.196], ["Ti", 0.4926, 0.4293, 0.5949], ["O", 0.3231, 0.9109, 0.8859], ["O", 0.3879, 0.651, 0.0715], ["Sc", 0.2193, 0.4224, 0.5484], ["Sc", 0.2911, 0.9144, 0.7005], ["Sc", 0.1954, 0.9914, 0.3938], ["O", 0.0349, 0.1879, 0.7542], ["N", 0.1385, 0.5772, 0.4557], ["N", 0.0159, 0.2086, 0.1341], ["Sc", 0.7391, 0.5461, 0.0902], ["O", 0.135, 0.0112, 0.224], ["O", 0.9264, 0.5575, 0.0866], ["N", 0.7836, 0.3377, 0.1297], ["Sc", 0.3, 0.7151, 0.9277], ["O", 0.1782, 0.7992, 0.0471], ["O", 0.3618, 0.2825, 0.5718], ["O", 0.5856, 0.7255, 0.4905], ["Ti", 0.6562, 0.3401, 0.2756], ["N", 0.7423, 0.9369, 0.5246], ["Sc", 0.6633, 0.5951, 0.3893], ["N", 0.9288, 0.7204, 0.5533], ["O", 0.1754, 0.4039, 0.1336], ["Sc", 0.5107, 0.6965, 0.6585], ["N", 0.5242, 0.2506, 0.232], ["O", 0.5615, 0.1057, 0.4815], ["O", 0.8714, 0.9729, 0.3158], ["Ti", 0.4151, 0.2589, 0.3933], ["Sc", 0.4295, 0.2287, 0.9765], ["Sc", 0.5342, 0.1402, 0.6624], ["Sc", 0.5328, 0.902, 0.4843], ["N", 0.8089, 0.3678, 0.7395], ["O", 0.0346, 0.9604, 0.5076], ["N", 0.3705, 0.5551, 0.5832], ["Ti", 0.8904, 0.863, 0.4632], ["O", 0.0911, 0.1732, 0.4151], ["Sc", 0.2835, 0.7525, 0.2016], ["Ti", 0.9632, 0.3839, 0.1389], ["O", 0.2204, 0.0672, 0.621], ["O", 0.6869, 0.8969, 0.8964], ["O", 0.6801, 0.5511, 0.9175], ["O", 0.9638, 0.5832, 0.7392], ["N", 0.6127, 0.5118, 0.2278], ["O", 0.1077, 0.6528, 0.2117], ["O", 0.0489, 0.3481, 0.5802], ["O", 0.8556, 0.1765, 0.916], ["Ti", 0.1731, 0.5041, 0.2917], ["Sc", 0.2527, 0.2172, 0.7403], ["O", 0.6169, 0.3012, 0.9452], ["O", 0.2143, 0.2222, 0.9228], ["O", 0.7698, 0.2276, 0.3599], ["O", 0.8798, 0.1662, 0.5671], ["Ti", 0.7687, 0.843, 0.2162], ["O", 0.9305, 0.8397, 0.1213], ["Sc", 0.4302, 0.501, 0.1615], ["Ti", 0.2922, 0.6688, 0.4612], ["N", 0.6991, 0.0985, 0.742], ["Ti", 0.6532, 0.7237, 0.901], ["O", 0.3772, 0.9073, 0.1448], ["O", 0.3206, 0.145, 0.1089], ["O", 0.3674, 0.8058, 0.5701], ["Ti", 0.0272, 0.699, 0.0639], ["Ti", 0.9958, 0.7581, 0.7351], ["O", 0.41, 0.1255, 0.811], ["N", 0.5298, 0.9308, 0.6833], ["Sc", 0.5071, 0.9668, 0.8798], ["N", 0.6114, 0.5259, 0.6741], ["Ti", 0.972, 0.0426, 0.1583], ["O", 0.9001, 0.9124, 0.75], ["O", 0.7988, 0.0422, 0.0975], ["O", 0.7117, 0.7335, 0.7348], ["O", 0.3437, 0.1035, 0.3488], ["O", 0.0223, 0.3714, 0.9492], ["Sc", 0.8019, 0.5783, 0.6464], ["Sc", 0.8772, 0.9221, 0.9429], ["Ti", 0.8385, 0.1956, 0.7385], ["Sc", 0.9138, 0.3277, 0.4448], ["O", 0.703, 0.7401, 0.0775], ["Sc", 0.1913, 0.217, 0.2363], ["N", 0.819, 0.5032, 0.4678], ["Ti", 0.9463, 0.6062, 0.4091], ["O", 0.3762, 0.4073, 0.9939], ["N", 0.6259, 0.9482, 0.2944], ["O", 0.558, 0.3852, 0.4392], ["Ti", 0.2037, 0.4211, 0.9596], ["Sc", 0.2346, 0.9822, 0.0464], ["O", 0.4901, 0.7348, 0.8549], ["Ti", 0.0472, 0.1252, 0.5672], ["N", 0.9961, 0.4315, 0.3037], ["N", 0.3384, 0.5969, 0.308]]}, "run_times": ["r²SCAN and HSE06 on the channel's crystal in our DFT code (8 atoms): 118 s on 16 vCPUs (AMD EPYC).", "melt, quench and vibrations of the glass with PET-MAD, 6 runs (106 atoms): 1,530 to 4,937 s each on 4 vCPUs (AMD EPYC).", "r²SCAN relaxation of the glass in our DFT code, 6 runs (106 atoms): 172 to 680 s each on 16 vCPUs (AMD EPYC, Intel Xeon).", "levels of the glass in our DFT code, once with HSE06 and twice with dielectric-dependent PBE0, 6 runs (106 atoms): 257 to 718 s each on 16 vCPUs (AMD EPYC, Intel Xeon).", "melt and quench of the insulator on the channel with PET-MAD, 10 runs (255 atoms): 918 to 1,456 s each on 16 vCPUs (AMD EPYC).", "r²SCAN relaxation of the stack in our DFT code, 10 runs (255 atoms): 336 to 811 s each on 16 vCPUs (AMD EPYC, Intel Xeon)."]}